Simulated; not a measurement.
{"formula": "NaLiMnO3", "space_group": "C2/m", "property": "relaxed structure and formation energy", "method": {"name": "r²SCAN+U (U = 1.7 eV on Mn)", "program": "dft", "known_error": "On oxides and halides with a U in our tests, it missed measured formation enthalpies by 0.03 eV per atom and volumes by 1% on average. Its competing phases and elements may have used any of our builds. Put on one zero, their energies agreed within 0.13 meV per atom in nine of ten, but about one magnetic run in fifty ended in another state."}, "notes": ["A learned potential took the relaxation's first steps, and DFT finished it. No distortion of lower symmetry was looked for, except any that an order of spins or orbitals brings, so the crystal may be unstable against one.", "The hull is built from a list of measured and predicted phases of these elements, in the same method. Most of those were relaxed by a learned potential and then loosely by DFT, which in a few left the potential's cell as it was.", "The energies of the metals with a U, and of O₂, F₂ and Cl₂, each have a shift that is fitted to measured formation enthalpies.", "A label such as Na1 counts that element's sites, in the structure's order.", "The formation energy is relative to bcc Na, bcc Li, Mn's fitted energy and O₂'s fitted energy.", "Our list of phases has no other structure of this formula, so none was compared.", "Its gap is called direct or indirect in the zone of the magnetic cell, which is twice as large as the crystal's primitive cell and folds its bands.", "In our tests on oxides, the gap in r²SCAN with a U missed measured ones by 0.5 eV on average, and was about as often too wide as too narrow.", "r²SCAN+U can choose the wrong magnetic order, or give one to a crystal that really has none."], "values": {"formation_energy_eV_per_atom": -2.025, "energy_above_hull_meV_per_atom": 58, "band_gap_eV": 2.58, "gap_is_direct": true, "least_direct_gap_eV": 2.58, "density_g_per_cm3": 3.9, "volume_Å3_per_atom": 9.43, "magnetic_order": "antiferromagnetic", "kind_of_order_is_decided_in_this_method": true, "net_moment_μB_per_formula_unit": 0.0, "dimensions_of_bonding": 3, "is_polar": false, "nearest_neighbours_Å": {"Mn–O": 1.9, "Li–O": 1.98, "Na–O": 2.2}, "neighbours": {"Na1": "6 O (2 at 2.22 and 4 at 2.28 Å) [NaO₆ octahedron, angles 78 to 102°]", "Na2": "6 O (2 at 2.20 and 4 at 2.23 Å) [NaO₆ octahedron, angles 80 to 100°]", "Li": "6 O (2 at 1.98, 2 at 2.19 and 2 at 2.48 Å) [LiO₆ octahedron, uneven bonds, angles 76 to 100°]", "Mn": "6 O (2 at 1.90, 2 at 1.94 and 2 at 1.95 Å) [MnO₆ octahedron, angles 79 to 99°]", "O1": "2 Mn at 1.95 Å (99° apart), 2 Li at 2.19 Å and 2 Na at 2.20 and 2.22 Å", "O2": "2 Mn at 1.90 and 1.94 Å, 2 Li at 1.98 and 2.48 Å and 2 Na at 2.23 and 2.28 Å"}, "shortest_distances_of_other_pairs_Å": {"Li–Li": 2.89, "Na–Na": 2.91, "Li–Mn": 2.91, "Na–Mn": 2.95, "Na–Li": 2.95, "Mn–Mn": 2.96}, "lowest_mixture_of_other_formulas": [{"formula": "Na3LiMn2O6", "space_group": "C2/m", "share_of_atoms": 0.667, "formation_energy_eV_per_atom": -2.026, "structure_is_from": "Alexandria"}, {"formula": "Li2MnO3", "space_group": "C2/m", "share_of_atoms": 0.333, "formation_energy_eV_per_atom": -2.198, "structure_is_from": "the Materials Project"}], "energy_above_that_mixture_meV_per_atom": 58}, "structure": {"cell": {"a": 5.138, "b": 8.85, "c": 5.411, "beta": 113.06}, "sites": [["Na", "2a", 0, 0, 0], ["Na", "2d", 0, 0.5, 0.5], ["Li", "4g", 0, 0.3366, 0], ["Mn", "4h", 0, 0.1672, 0.5], ["O", "4i", 0.2169, 0, 0.7173], ["O", "8j", 0.2237, 0.1927, 0.2844]], "relaxed_in": "r²SCAN+U (U = 1.7 eV on Mn)", "before_relaxation": {"source": "a calculated one from the Open Quantum Materials Database", "space_group": "C2/m", "cell": {"a": 5.132, "b": 8.879, "c": 5.333, "beta": 112.21}, "sites": [["Na", "2a", 0, 0, 0], ["Na", "2d", 0, 0.5, 0.5], ["Li", "4g", 0, 0.3389, 0], ["Mn", "4h", 0, 0.1669, 0.5], ["O", "4i", 0.2199, 0, 0.7213], ["O", "8j", 0.2279, 0.1916, 0.2793]]}}, "notes_on_the_results": {"notes": ["Through its 6 O, Na1 shares edges with 2 Na, 6 Li and 4 Mn, and corners with 2 Na (Na–O–Na 170°) and 4 Mn. Through its 6 O, Na2 shares edges with 2 Na, 4 Li and 6 Mn, and corners with 2 Na (Na–O–Na 170°) and 4 Li. Through its 6 O, Li shares edges with 5 Na, 3 Li and 4 Mn, and corners with 2 Na and 4 Mn. Through its 6 O, Mn shares edges with 5 Na, 4 Li and 3 Mn, and corners with 2 Na and 4 Li.", "Occupations of the d shells' natural orbitals, out of 1 for each spin, with U = 1.7 eV on Mn: Mn, majority 1.00 × 2, 0.99, 0.50, 0.49 and minority 0.32 × 2, 0.14, 0.13, 0.11."]}, "run_times": {"relaxation_and_ground_state": ["The learned potential PET-OMat, first guess at the structure, which DFT may not use (12 atoms): 7 s on 4 vCPUs (Intel Xeon).", "r²SCAN+U single point, 11 runs: from 13 s (12 atoms, 63 k-points, light settings) to 38 s (12 atoms, 84 k-points, spin-polarised) on 4 vCPUs (Intel Xeon), summing to 4.6 min.", "r²SCAN+U single point, 7 runs (spin-polarised): from 4 s (24 atoms, 32 k-points, light settings) to 13 s (12 atoms, 360 k-points) on 16 vCPUs, summing to 58 s.", "r²SCAN+U relaxation, 2 runs (spin-polarised): 5 s (24 atoms, 42 k-points, 5 steps) and 13 s (12 atoms, 84 k-points, 6 steps) on 16 vCPUs.", "r²SCAN+U single point with band energies, 3 runs (24 atoms, 225 k-points, spin-polarised): from 12 s (bands at 10 k-points) to 25 s (bands at 12 k-points) on 16 vCPUs, summing to 57 s.", "Together these used 54 vCPU-minutes."]}}